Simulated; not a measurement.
{"formula": "Sc2PdSi3", "space_group": "Cm", "property": "relaxed structure and formation energy", "method": {"name": "r²SCAN", "program": "dft", "known_error": "On alloys and other crystals with few anions or none in our tests, it missed measured formation enthalpies by 0.05 eV per atom and volumes by 1.5% on average. Its competing phases and elements may have used any of our builds. Put on one zero, their energies agreed within 0.13 meV per atom in nine of ten, but about one magnetic run in fifty ended in another state."}, "notes": ["A learned potential took the relaxation's first steps, and DFT finished it. No distortion of lower symmetry was looked for, except any that an order of spins or orbitals brings, so the crystal may be unstable against one.", "The hull is built from a list of measured and predicted phases of these elements, in the same method. Most of those were relaxed by a learned potential and then loosely by DFT, which in a few left the potential's cell as it was.", "In our tests the cohesive energies of 22 transition metals missed by 0.4 eV per atom on average, and a compound carries its elements' errors in proportion.", "The states at the Fermi level are averaged over about 0.1 eV.", "A label such as Sc1 counts that element's sites, in the structure's order.", "The formation energy is relative to hcp Sc (ferromagnetic in r²SCAN, unlike the real metal; the moments lower that metal by about 40 meV per Sc atom), fcc Pd (ferromagnetic in r²SCAN, unlike the real metal; the moments lower that metal by about 10 meV per Pd atom) and diamond Si."], "caution": "Some of these results are doubtful; see the notes after them.", "values": {"formation_energy_eV_per_atom": -0.754, "energy_above_hull_meV_per_atom": 83, "cohesive_energy_eV_per_atom": 5.11, "band_gap_eV": 0.0, "states_at_fermi_level_per_eV_per_atom": 0.39, "unenhanced_sommerfeld_coefficient_mJ_per_K2_per_mol_of_atoms": 0.92, "density_g_per_cm3": 4.78, "volume_Å3_per_atom": 16.25, "magnetic_order": "none", "dimensions_of_bonding": 3, "is_polar": true, "nearest_neighbours_Å": {"Pd–Si": 2.4, "Si–Si": 2.46, "Sc–Si": 2.81}, "neighbours": {"Sc1": "9 Si (8 at 2.85 to 2.91 and 1 at 3.26 Å), 3 Pd (2 at 3.03 and 1 at 3.11 Å) and 4 Sc (1 at 3.33, 1 at 3.43 and 2 at 3.48 Å)", "Sc2": "9 Si at 2.81 to 3.37 Å, 3 Pd (2 at 2.88 and 1 at 2.92 Å) and 4 Sc (1 at 3.33, 1 at 3.43 and 2 at 3.48 Å)", "Pd": "4 Si (2 at 2.40, 1 at 2.42 and 1 at 2.51 Å) and 6 Sc at 2.88 to 3.11 Å", "Si1": "3 Si (1 at 2.46 and 2 at 2.47 Å), 1 Pd at 2.51 Å and 6 Sc (5 at 2.83 to 2.91 and 1 at 3.26 Å)", "Si2": "1 Pd at 2.42 Å, 3 Si (2 at 2.47 and 1 at 2.69 Å) and 6 Sc (5 at 2.81 to 2.91 and 1 at 3.37 Å)", "Si3": "2 Pd at 2.40 Å, 2 Si at 2.46 and 2.69 Å and 6 Sc (2 at 2.85, 3 at 2.91 and 1 at 3.26 Å)"}, "lowest_mixture_of_other_formulas": [{"formula": "Sc5Pd4Si6", "space_group": "Immm", "share_of_atoms": 0.625, "formation_energy_eV_per_atom": -0.992}, {"formula": "ScSi", "space_group": "Cmcm", "share_of_atoms": 0.25, "formation_energy_eV_per_atom": -0.87, "structure_is_from": "the Materials Project"}, {"formula": "Si", "share_of_atoms": 0.125}], "energy_above_that_mixture_meV_per_atom": 83}, "structure": {"cell": {"a": 9.859, "b": 4.02, "c": 6.532, "beta": 131.11}, "sites": [["Sc", "2a", 0, 0, 0], ["Sc", "2a", 0.1177, 0, 0.6249], ["Pd", "2a", 0.3908, 0, 0.2167], ["Si", "2a", 0.3974, 0, 0.6077], ["Si", "2a", 0.7036, 0, 0.4255], ["Si", "2a", 0.7159, 0, 0.0254]], "relaxed_in": "r²SCAN", "before_relaxation": {"source": "a calculated one from the Alexandria database", "space_group": "Cm", "cell": {"a": 9.891, "b": 4.035, "c": 6.515, "beta": 130.71}, "sites": [["Sc", "2a", 0, 0, 0], ["Sc", "2a", 0.1198, 0, 0.6281], ["Pd", "2a", 0.3915, 0, 0.2187], ["Si", "2a", 0.3995, 0, 0.6116], ["Si", "2a", 0.7035, 0, 0.4245], ["Si", "2a", 0.7169, 0, 0.0277]]}}, "notes_on_the_results": {"notes": ["Another structure of this formula, one built by analogy with a form of Y₂PdSi₃, in space group P6/mmm, lies 37 meV per atom below the crystal. That structure has a formation energy of −0.791 eV per atom and 17.2 Å³ per atom, and is listed with 12 atoms in its primitive cell. On its own mesh of k-points, that structure's gap is zero in r²SCAN.", "No lower state came from starting with parallel or opposed spins."]}, "run_times": {"relaxation_and_ground_state": ["The learned potential PET-MAD, first guess at the structure, which DFT may not use (6 atoms): 12 s on 4 vCPUs (AMD EPYC).", "r²SCAN single point, 7 runs (6 atoms): from 11 s (360 k-points, light settings) to 32 s (360 k-points, spin-polarised, light settings) on 4 vCPUs (Intel Xeon), summing to 2.8 min.", "r²SCAN single point, 4 runs (12 atoms, 180 k-points, spin-polarised, light settings): 13 to 25 s each on 16 vCPUs (Intel Xeon), summing to 71 s.", "r²SCAN relaxation, 2 runs (6 atoms): 12 s (400 k-points, 6 steps) and 26 s (1,008 k-points, 4 steps) on 16 vCPUs (Intel Xeon).", "r²SCAN single point with band energies (6 atoms, 480 k-points, bands at 641 k-points): 17 s on 16 vCPUs (Intel Xeon).", "Together these used 45 vCPU-minutes."]}}